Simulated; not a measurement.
{"formula": "Mg4GeSi", "space_group": "P4/mmm", "property": "Seebeck coefficient against doping and temperature", "of": {"carriers": "electrons"}, "method": {"name": "Boltzmann equation at a constant relaxation time, on r²SCAN's bands with spin–orbit coupling", "program": "The DFT code and BoltzTraP2 26.3.1", "known_error": "In our tests on 18 doped crystals with gaps under 1 eV in r²SCAN, it missed 76 measured coefficients by 24 μV/K in the median, and nine in ten by under 100."}, "notes": ["BoltzTraP2 interpolated the bands from 399 k-points that symmetry leaves distinct, and misses further points near the edges by about 1 meV.", "Each mass is that of one parabolic band with as many electrons and the same conductivity or Seebeck coefficient. Those are of the electrons alone, and count the undoped crystal's own among them.", "The values without an axis are for grains of all orientations side by side.", "While one sign of carrier conducts, the coefficient depends on how the relaxation time changes with energy, and not on its length. The second set of values has scattering in proportion to the density of states, which in doped crystals missed measurements by more, nearly always falling short, and sometimes had the wrong sign.", "Doping only moves the Fermi level in the static crystal's bands, which is crude at 10²¹ per cm³. Phonon drag and polarons are left out, and whether the crystal can be so doped or so heated isn't calculated."], "caution": "Some of these results are doubtful; see the notes after them.", "structure": {"cell": {"a": 4.491, "c": 6.352}, "sites": [["Mg", "4i", 0, 0.5, 0.2507], ["Ge", "1a", 0, 0, 0], ["Si", "1d", 0.5, 0.5, 0.5]], "relaxed_in": "r²SCAN", "starting_structure": "a calculated one from the Open Quantum Materials Database"}, "values": {"net_doping_per_cm3": [1e+18, 1e+19, 1e+20, 1e+21], "seebeck_coefficient_microvolt_per_K": {"300 K": [-329, -160, -70, null], "600 K": [-92, -250, -138, null], "900 K": [-10, -120, -193, null]}, "seebeck_coefficient_with_scattering_by_density_of_states_microvolt_per_K": {"300 K": [-262, -91, -21, null], "600 K": [-244, -169, -52, null], "900 K": [-165, -167, -89, null]}, "seebeck_coefficient_by_axis_microvolt_per_K": {"a": {"300 K": [-333, -165, -74, null], "600 K": [-81, -258, -143, null], "900 K": [-8, -121, -198, null]}, "c": {"300 K": [-324, -151, -63, null], "600 K": [-111, -238, -128, null], "900 K": [-15, -118, -183, null]}}, "conductivity_over_relaxation_time_1e18_per_ohm_m_s": {"300 K": [0.1, 0.97, 8.3, null], "600 K": [0.33, 0.94, 8.0, null], "900 K": [1.6, 1.8, 7.9, null]}, "conductivity_over_relaxation_time_by_axis_1e18_per_ohm_m_s": {"a": {"300 K": [0.088, 0.85, 8.1, null], "600 K": [0.31, 0.87, 7.9, null], "900 K": [1.6, 1.8, 7.8, null]}, "c": {"300 K": [0.13, 1.2, 8.6, null], "600 K": [0.37, 1.1, 8.2, null], "900 K": [1.7, 1.9, 7.9, null]}}, "undoped_seebeck_coefficient_microvolt_per_K": {"300 K": -70, "600 K": -4, "900 K": 4}, "undoped_seebeck_coefficient_with_scattering_by_density_of_states_microvolt_per_K": {"300 K": -469, "600 K": -242, "900 K": -164}, "undoped_seebeck_coefficient_by_axis_microvolt_per_K": {"a": {"300 K": -23, "600 K": 11, "900 K": 7}, "c": {"300 K": -143, "600 K": -31, "900 K": -1}}, "undoped_conductivity_over_relaxation_time_1e18_per_ohm_m_s": {"300 K": 0.0055, "600 K": 0.31, "900 K": 1.6}, "undoped_conductivity_over_relaxation_time_by_axis_1e18_per_ohm_m_s": {"a": {"300 K": 0.005, "600 K": 0.29, "900 K": 1.6}, "c": {"300 K": 0.0065, "600 K": 0.34, "900 K": 1.7}}, "undoped_carriers_of_each_sign_per_cm3": {"300 K": 3.3e+16, "600 K": 2e+18, "900 K": 1.1e+19}, "fermi_level_above_the_conduction_band_bottom_eV": {"300 K": [-0.03, 0.05, 0.2, null], "600 K": [-0.08, 0.0, 0.18, null], "900 K": [-0.07, -0.03, 0.14, null]}, "conductivity_mass_in_electron_masses": {"300 K": [0.28, 0.29, 0.34, null], "600 K": [0.31, 0.32, 0.35, null], "900 K": [0.34, 0.34, 0.36, null]}, "seebeck_mass_in_electron_masses": {"300 K": [0.28, 0.31, 0.52, null], "600 K": [0.4, 0.42, 0.58, null], "900 K": [0.55, 0.56, 0.68, null]}, "highest_power_factor_over_relaxation_time_1e10_W_per_m_K2_s": {"300 K": 8.0, "600 K": 32, "900 K": 69}, "doping_at_that_power_factor_per_cm3": {"300 K": 8e+20, "600 K": 9e+20, "900 K": 9e+20}, "seebeck_coefficient_at_that_power_factor_microvolt_per_K": {"300 K": -37, "600 K": -72, "900 K": -102}, "with_a_coefficient_of_at_least_100_microvolt_per_K": {"highest_power_factor_over_relaxation_time_1e10_W_per_m_K2_s": {"300 K": 3.4, "600 K": 21}, "doping_at_that_power_factor_per_cm3": {"300 K": 4e+19, "600 K": 3e+20}, "seebeck_coefficient_at_that_power_factor_microvolt_per_K": {"300 K": -100, "600 K": -101}}, "gap_of_these_bands_eV": 0.29}, "ground_state": {"method": "r²SCAN", "program": "dft", "energy_above_hull_meV_per_atom": 0, "magnetic_order": "none"}, "notes_on_the_results": {"notes": ["The undoped crystal's own electrons and holes change the coefficient by 10 μV/K or more up to 10¹⁹ per cm³ at 600 K and up to 10¹⁹ at 900 K, and the second set's often at heavier doping and lower temperature too. Those values hang on the gap, and on giving electrons and holes the same relaxation time. r²SCAN usually makes a gap too narrow. HSE06 gives these bands a gap of 0.39 eV.", "The bands have a gap of 0.29 eV, against a gap of 0.33 eV without spin–orbit coupling.", "Within 0.3 eV of their bottom, the conduction bands have minima at M (one valley), at Γ (one valley, 0.10 eV higher) and at M (one valley, 0.23 eV higher). Valleys with a barrier of under 15 meV between them count as one.", "The undoped values hang on the gap, and the coefficient above all on the assumption that electrons and holes have the same relaxation time. At 900 K the two sets disagree even in its sign, so the bands alone don't settle it. At 300 K they hold only for a perfect crystal, since a real one's defects can outnumber so few carriers.", "A null Seebeck coefficient at one doping is where the Fermi level would lie over 0.5 eV beyond the gap, which wasn't calculated.", "The highest power factor is sought among the dopings of 10¹⁷ to 10²¹ per cm³ that give the coefficient the carriers' own sign, and leave the Fermi level within 0.5 eV of the gap. At 300, 600 and 900 K it is still rising at one of those limits. At 300 and 600 K its coefficient is under 100 μV/K in size, so the carriers' own conduction of heat would leave a poor thermoelectric.", "The remaining notes are on the crystal's structure and ground state.", "In r²SCAN, a gap as narrow as this crystal's is often half the real one, or less."]}, "run_times": {"this_property": ["r²SCAN+SOC single point with band energies, 4 runs (6 atoms, 150 k-points): from 6 s (bands at 40 k-points) to 9 s (bands at 206 k-points) on 16 vCPUs (AMD EPYC), summing to 30 s.", "BoltzTraP2, band interpolation and Boltzmann transport (6 atoms, 8 bands, 399 irreducible k-points): 15 s on 4 vCPUs (Intel Xeon).", "BoltzTraP2, band interpolation and search for valleys (6 atoms, 8 bands, 399 irreducible k-points): 20 s on 4 vCPUs (Intel Xeon).", "Together these used 10 vCPU-minutes."]}}